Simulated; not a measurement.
{"formula": "YSc2Se4", "space_group": "P2/m", "property": "electric field gradients and quadrupole couplings", "method": {"name": "r²SCAN", "program": "dft", "known_error": "In our tests on 74 crystals, 83 quadrupole couplings of various elements lay typically 10% from the measured ones, and within 25% four times in five, though small ones can be far off."}, "notes": ["The gradients are for atoms at rest. Vzz is the tensor's principal value of largest size. A coupling is the size of eQVzz/h, for the isotope's tabulated quadrupole moment Q (Stone, IAEA, INDC(NDS)-0833, 2021). A site's number counts its element's sites in the structure's order."], "caution": "Some of these results are doubtful; see the notes after them.", "structure": {"cell": {"a": 6.673, "b": 3.916, "c": 6.878, "beta": 108.02}, "sites": [["Y", "1a", 0, 0, 0], ["Sc", "1f", 0, 0.5, 0.5], ["Sc", "1g", 0.5, 0, 0.5], ["Se", "2m", 0.2445, 0, 0.7328], ["Se", "2n", 0.2613, 0.5, 0.2587]], "relaxed_in": "r²SCAN", "starting_structure": "a calculated one from the Alexandria database"}, "values": {"sites": {"Y": {"Vzz_1e21_V_per_m2": -2.16, "asymmetry": 0.17}, "Sc1": {"Vzz_1e21_V_per_m2": 0.87, "asymmetry": 0.2, "Vzz_axis": "towards a neighbouring Se", "isotope": "45Sc", "quadrupole_coupling_size_MHz": 4.63, "highest_NQR_line_MHz": 0.988}, "Sc2": {"Vzz_1e21_V_per_m2": -1.36, "asymmetry": 0.13, "Vzz_axis": "towards a neighbouring Se", "isotope": "45Sc", "quadrupole_coupling_size_MHz": 7.25, "highest_NQR_line_MHz": 1.55}, "Se1": {"Vzz_1e21_V_per_m2": -1.8, "asymmetry": 0.88}, "Se2": {"Vzz_1e21_V_per_m2": -3.24, "asymmetry": 0.31}}}, "ground_state": {"method": "r²SCAN", "program": "dft", "energy_above_hull_meV_per_atom": 2, "magnetic_order": "none"}, "notes_on_the_results": {"notes": ["At Y, Se1 and Se2, a coarser mesh of k-points may change the gradient by up to a quarter, or by 0.04 × 10²¹ V/m² where it is small.", "Where the asymmetry is near 1, Vzz's sign and axis say little."]}, "run_times": {"this_property": ["r²SCAN single point with electric field gradients, 2 runs (7 atoms): 14 s (1,040 k-points) and 25 s (2,420 k-points) on 16 vCPUs (AMD EPYC)."]}}